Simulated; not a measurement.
{"series": "CH3NHC* → CH2NHC* + H*, on the clean faces of conductors", "what_changes": "the face", "about": "These values are gathered from the members' own records, and the series may have further members that aren't given here. A pair of members is compared in the methods that have both. The methods disagree on it if two put it in opposite orders, each by more than any stated margin, and it's otherwise too close to tell if one is within that margin. Signs are counted likewise. A percentage is null where the mean size is within the margin. Agreement between methods doesn't show that they're right.", "quantities": [{"quantity": "the reaction's energy, in eV", "methods_and_checks": ["Plane-wave PAW DFT. rev-vdW-DF2 made the structures and vibrations, from starts that learned potentials proposed, and r²SCAN+rVV10, optB88-vdW and RPBE are single points on those structures. optB88-vdW is close kin to rev-vdW-DF2, so their agreement shows little, and RPBE has no dispersion, so it binds large fragments too weakly. A star marks what is adsorbed. Each fragment is alone in its cell on a clean face, where a film that grows is crowded and rough. Energies are electronic, with no zero-point energy unless they say so. Against 9 binding energies of H, O and small molecules on Ru, Rh and Ir, derived from measurements, the mean absolute error was 0.33 eV (29% of the mean size) in rev-vdW-DF2, 0.49 (43%) in r²SCAN+rVV10, 0.33 (29%) in optB88-vdW and 0.29 (25%) in RPBE. In rev-vdW-DF2, all of them were too strong. RPBE's error is mostly that of NH₃ and two alkanes, which it binds too weakly or not at all. In rev-vdW-DF2, 7 differences between them of over 0.2 eV (0.61 on average) were 25% off, and 100% had the right sign. So rev-vdW-DF2 missed our pass mark (0.2 eV and 25%, with differences under 50% off and 85% right in sign). Trends between faces are barely tested. No measured case had a halogen, a precursor or a large ligand, or was on Mo or a compound."], "members": [{"member": "CoSi₂(110)", "rev-vdW-DF2": 0.26, "r²SCAN+rVV10": 0.14, "optB88-vdW": 0.29, "RPBE": 0.57}, {"member": "CoSi₂(111)", "rev-vdW-DF2": 0.09, "r²SCAN+rVV10": -0.05, "optB88-vdW": 0.14, "RPBE": 0.28}, {"member": "Ir(111)", "rev-vdW-DF2": 0.36, "r²SCAN+rVV10": 0.2, "optB88-vdW": 0.46, "RPBE": 0.74}, {"member": "Ni(111)", "rev-vdW-DF2": 0.63, "r²SCAN+rVV10": 0.57, "optB88-vdW": 0.71, "RPBE": 1.04}, {"member": "Ru(10-11)", "rev-vdW-DF2": -0.04, "r²SCAN+rVV10": -0.11, "optB88-vdW": 0.07, "RPBE": 0.25}, {"member": "δ-Ni₂Si(100)", "rev-vdW-DF2": 0.58, "r²SCAN+rVV10": 0.57, "optB88-vdW": 0.65, "RPBE": 0.76}], "agreement": {"margin": 0.05, "all methods but RPBE": {"on_each_member's_sign": {"agree": 4, "disagree": 1, "too_close_to_tell": 1}, "on_each_pair's_order": {"agree": 14, "disagree": 0, "too_close_to_tell": 1}}, "all methods": {"on_each_member's_sign": {"agree": 4, "disagree": 1, "too_close_to_tell": 1}, "on_each_pair's_order": {"agree": 12, "disagree": 0, "too_close_to_tell": 3}}, "r²SCAN+rVV10 against rev-vdW-DF2": {"on_each_member's_sign": {"agree": 4, "disagree": 0, "too_close_to_tell": 2}, "on_each_pair's_order": {"agree": 14, "disagree": 0, "too_close_to_tell": 1}, "mean_difference": -0.0933, "mean_absolute_difference_as_percent_of_the_mean_size": 28.6, "mean_absolute_difference_in_changes_between_members_as_percent_of_their_mean_size": 21.1}, "optB88-vdW against rev-vdW-DF2": {"on_each_member's_sign": {"agree": 5, "disagree": 0, "too_close_to_tell": 1}, "on_each_pair's_order": {"agree": 14, "disagree": 0, "too_close_to_tell": 1}, "mean_difference": 0.0733, "mean_absolute_difference_as_percent_of_the_mean_size": 22.4, "mean_absolute_difference_in_changes_between_members_as_percent_of_their_mean_size": 11.4}, "RPBE against rev-vdW-DF2": {"on_each_member's_sign": {"agree": 5, "disagree": 0, "too_close_to_tell": 1}, "on_each_pair's_order": {"agree": 12, "disagree": 0, "too_close_to_tell": 3}, "mean_difference": 0.293, "mean_absolute_difference_as_percent_of_the_mean_size": 89.8, "mean_absolute_difference_in_changes_between_members_as_percent_of_their_mean_size": 35.4}}}, {"quantity": "the barrier, as the rise from the reactants to the highest of them, the top and the products, in eV", "methods_and_checks": ["Plane-wave PAW DFT. rev-vdW-DF2 made the structures and vibrations, from starts that learned potentials proposed, and r²SCAN+rVV10, optB88-vdW and RPBE are single points on those structures. optB88-vdW is close kin to rev-vdW-DF2, so their agreement shows little, and RPBE has no dispersion, so it binds large fragments too weakly. A star marks what is adsorbed. Each fragment is alone in its cell on a clean face, where a film that grows is crowded and rough. Energies are electronic, with no zero-point energy unless they say so. Against 15 barriers of small molecules on Ru, Rh, Ir and NiAl, derived from measurements (three are those of functionals that match molecular beams, one of them RPBE), the mean absolute error was 0.41 eV (46% of the mean size) in rev-vdW-DF2, 0.50 (55%) in r²SCAN+rVV10, 0.35 (39%) in optB88-vdW and 0.16 (18%) in RPBE. On average rev-vdW-DF2 put the 7 from the gas 0.56 eV (77%) too low, the 5 splittings on the surface 0.29 eV (31%) too low and the 3 recombinations 0.28 eV (22%) too high. In rev-vdW-DF2, 29 differences between them of over 0.2 eV (0.87 on average) were 58% off, and 86% had the right sign. So rev-vdW-DF2 missed our pass mark (0.2 eV and 25%, with differences under 50% off and 85% right in sign). RPBE met it. Trends between faces are barely tested. No measured case had a halogen, a precursor or a large ligand, or was on Mo or a silicide."], "members": [{"member": "CoSi₂(110)", "rev-vdW-DF2": 1.25, "r²SCAN+rVV10": 1.33, "optB88-vdW": 1.27, "RPBE": 1.48}, {"member": "CoSi₂(111)", "rev-vdW-DF2": 1.59, "r²SCAN+rVV10": 1.58, "optB88-vdW": 1.69, "RPBE": 1.78}, {"member": "Ir(111)", "rev-vdW-DF2": 0.96, "r²SCAN+rVV10": 0.98, "optB88-vdW": 1.02, "RPBE": 1.18}, {"member": "Ni(111)", "rev-vdW-DF2": 1.25, "r²SCAN+rVV10": 1.31, "optB88-vdW": 1.34, "RPBE": 1.57}, {"member": "Ru(10-11)", "rev-vdW-DF2": 0.79, "r²SCAN+rVV10": 0.82, "optB88-vdW": 0.87, "RPBE": 0.93}, {"member": "δ-Ni₂Si(100)", "rev-vdW-DF2": 1.03, "r²SCAN+rVV10": 1.16, "optB88-vdW": 1.07, "RPBE": 1.02}], "agreement": {"margin": 0.05, "all methods but RPBE": {"on_each_member's_sign": {"agree": 6, "disagree": 0}, "on_each_pair's_order": {"agree": 13, "disagree": 0, "too_close_to_tell": 2}}, "all methods": {"on_each_member's_sign": {"agree": 6, "disagree": 0}, "on_each_pair's_order": {"agree": 13, "disagree": 1, "too_close_to_tell": 1}}, "r²SCAN+rVV10 against rev-vdW-DF2": {"on_each_member's_sign": {"agree": 6, "disagree": 0}, "on_each_pair's_order": {"agree": 14, "disagree": 0, "too_close_to_tell": 1}, "mean_difference": 0.0517, "mean_absolute_difference_as_percent_of_the_mean_size": 4.8, "mean_absolute_difference_in_changes_between_members_as_percent_of_their_mean_size": 17.9}, "optB88-vdW against rev-vdW-DF2": {"on_each_member's_sign": {"agree": 6, "disagree": 0}, "on_each_pair's_order": {"agree": 13, "disagree": 0, "too_close_to_tell": 2}, "mean_difference": 0.065, "mean_absolute_difference_as_percent_of_the_mean_size": 5.7, "mean_absolute_difference_in_changes_between_members_as_percent_of_their_mean_size": 11.2}, "RPBE against rev-vdW-DF2": {"on_each_member's_sign": {"agree": 6, "disagree": 0}, "on_each_pair's_order": {"agree": 13, "disagree": 1, "too_close_to_tell": 1}, "mean_difference": 0.182, "mean_absolute_difference_as_percent_of_the_mean_size": 16.2, "mean_absolute_difference_in_changes_between_members_as_percent_of_their_mean_size": 38.3}}}]}